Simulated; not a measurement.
{"formula": "CaPtSbO6", "space_group": "P-31c", "property": "magnetic ground state among collinear orders", "method": {"name": "r²SCAN", "program": "dft", "known_error": "On oxides and halides that come out as metals without a U in our tests, it told rightly whether a magnet has a net moment or is an antiferromagnet in 25 of 44, and gave moments to 32 of 38 that have no magnetic order. Its competing phases and elements may have used one too. Put on one zero, their energies agreed within 0.13 meV per atom in nine of ten, but about one magnetic run in fifty ended in another state."}, "notes": ["The moments are spins alone, and a site's is that within a sphere whose radius is about 0.4 of its atom's shortest bond.", "The values with spin–orbit coupling rest on a further run, with no atom moved and the spins started along c. All the others leave it out.", "Without a U, r²SCAN can turn an insulating oxide or halide with moments into a metal.", "r²SCAN can give a metal moments that are too large, or that the real one lacks, and can choose the wrong order."], "caution": "Some of these results are doubtful; see the notes after them.", "values": {"magnetic_order": "ferromagnetic", "kind_of_order_is_decided_in_this_method": true, "net_moment_μB_per_formula_unit": 1.0, "magnetisation_T": 0.099, "site_moments_μB": {"Pt": 0.28, "O": 0.1}, "spin_polarisation_at_fermi_level_percent": -99, "whole_band_gap_of_the_insulating_spin_eV": 3.16, "with_spin_orbit": {"sizes_of_spin_moments_μB": {"Pt": 0.21}, "net_spin_moment_μB_per_formula_unit": 0.76}, "without_it_on_the_same_k_points": {"sizes_of_spin_moments_μB": {"Pt": 0.28}, "net_spin_moment_μB_per_formula_unit": 1.0}, "list_of_orders": [{"order": "parallel spins", "energy_meV_per_magnetic_atom": 0}, {"order": "spins opposed in half of the Pt–Pt pairs at 5.82 Å", "energy_meV_per_magnetic_atom": 7.9}, {"order": "spins opposed in all of the Pt–Pt pairs at 5.82 Å", "energy_meV_per_magnetic_atom": 12.4}, {"order": "no moments", "energy_meV_per_magnetic_atom": 45}]}, "structure": {"cell": {"a": 5.244, "c": 9.932}, "sites": [["Ca", "2b", 0, 0, 0], ["Pt", "2c", "1/3", "2/3", 0.25], ["Sb", "2d", "2/3", "1/3", 0.25], ["O", "12i", 0.0025, 0.3634, 0.1423]], "relaxed_in": "r²SCAN", "starting_structure": "a calculated one from the Alexandria database"}, "ground_state": {"method": "r²SCAN", "program": "dft", "energy_above_hull_meV_per_atom": 59}, "notes_on_the_results": {"notes": ["By their coarse meshes of k-points, the list's energies can be several meV off.", "The polarisation is averaged over about 0.1 eV, and is negative since it favours the minority spin.", "This is the lowest state found from nine collinear starts. The list's distances and energies, per Pt, are from rougher runs with fewer k-points, on the structure relaxed from parallel spins. With the full k-points, and relaxed only where that promised a gain, the best other state lies 7.6 meV per Pt higher.", "The Pt ions lie on a symmetry axis and, by a rough count from the net moment, may have their d level partly filled. Uniform strains that split it led to no clearly lower state, but no run started from a Jahn–Teller distortion that alternates from ion to ion. So r²SCAN could have missed a gap that needs such a distortion, or an order of the orbitals or charges.", "It is a half-metal, with its gap in the majority spin.", "Spin–orbit coupling takes the ground state's density of states at the Fermi level from 0.49 to 0.60 per eV per atom."]}}